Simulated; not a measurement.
{"formula": "NbMnRu2", "space_group": "P4/mmm", "property": "magnetic moments under pressure", "method": {"name": "r²SCAN, from cells of slightly less and more volume with the shape and atoms relaxed, at 0 K", "program": "dft", "known_error": "In our tests of r²SCAN on three strongly magnetic metals, the net moment's fall with pressure was within 12% of the measured one in two of them, but three times too small in YFe₂, and in 29 crystals whose d ln m/d ln V was 1 or more, another meta-GGA found no magnetic order in half, and typically differed by a factor of two in the rest."}, "notes": ["The remaining notes are on the crystal's structure and ground state.", "r²SCAN can give a metal moments that are too large, or that the real one lacks, and can choose the wrong order."], "structure": {"cell": {"a": 4.302, "c": 3.177}, "sites": [["Nb", "1a", 0, 0, 0], ["Mn", "1c", 0.5, 0.5, 0], ["Ru", "2e", 0, 0.5, 0.5]], "relaxed_in": "r²SCAN", "starting_structure": "a calculated one from the Open Quantum Materials Database"}, "values": {"log_moment_slope_with_log_volume": 0.53, "hydrostatic_bulk_modulus_GPa": 228}, "ground_state": {"method": "r²SCAN", "program": "dft", "energy_above_hull_meV_per_atom": 0, "magnetic_order": "ferromagnetic"}, "notes_on_the_results": {"notes": ["With 2% less and more volume (steps of 0.02 in ln V), and the shape and atoms relaxed, in the same magnetic order, the pressure changes by +4.76 and −4.35 GPa, which is a bulk modulus of 228 GPa. Each 1% of volume changes a by 0.35% and c by 0.30%.", "The integral of the spin density's size, which is 1.14 μB per atom, changes by −1.06% when squeezed and by +1.06% when stretched, so d ln m/d ln V is 0.53. The net moment changes by −0.019 and +0.020 μB per formula unit."]}, "run_times": {"this_property": ["r²SCAN relaxation in a fixed cell, 5 runs (4 atoms, 3,388 k-points, spin-polarised, 1 step): 11 to 14 s each on 16 vCPUs, summing to 64 s."]}}